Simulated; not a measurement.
{"formula": "HfRhIrCu", "space_group": "Pmmm", "property": "plasma frequency and Fermi velocity", "method": {"name": "r²SCAN", "program": "The DFT code and BoltzTraP2 26.3.1", "known_error": "In our tests on 28 metals, its plasma frequencies missed the measured ones by 13% in the median and were mostly too high, most of all in the magnets Fe and FeSn, at 1.7 and 2.6 times the measured."}, "notes": ["BoltzTraP2 interpolated the bands from 546 irreducible k-points. The sums over the Fermi surface are at 300 K, without spin–orbit coupling. The plasma frequency is Drude's, unscreened. All electrons are taken to have one mean free path λ, which isn't calculated. Correlations that make electrons heavier are left out."], "values": {"plasma_frequency_eV": 4.25, "rms_fermi_velocity_1e5_m_per_s": 3.27, "resistivity_times_mean_free_path_1e-16_ohm_m2": 10.4, "lowest_plasma_frequency_eV": 3.24, "highest_plasma_frequency_eV": 4.94, "resistivity_times_mean_free_path_along_best_axis_1e-16_ohm_m2": 7.98, "resistivity_times_mean_free_path_along_worst_axis_1e-16_ohm_m2": 18.5}, "structure": {"cell": {"a": 3.684, "b": 3.98, "c": 4.014}, "sites": [["Hf", "1a", 0, 0, 0], ["Rh", "1f", 0.5, 0.5, 0], ["Ir", "1d", 0.5, 0, 0.5], ["Cu", "1g", 0, 0.5, 0.5]], "relaxed_in": "r²SCAN", "starting_structure": "a calculated one from the Alexandria database"}, "ground_state": {"method": "r²SCAN", "program": "dft", "energy_above_hull_meV_per_atom": 25, "magnetic_order": "none"}, "notes_on_the_results": {"notes": ["The plasma frequency is 4.94 eV along b, 4.38 along c and 3.24 along a, with a root mean square of 4.25. On their own k-mesh, these sums have 0.95 states per eV and atom at the Fermi level.", "The resistivity times λ is 7.98 × 10⁻¹⁶ Ω m² along b, 9.11 along c and 18.5 along a, with a harmonic mean of 10.4."]}, "run_times": {"this_property": ["r²SCAN single point with band energies, 3 runs (4 atoms, 700 k-points): from 12 s (bands at 205 k-points) to 20 s (bands at 320 k-points) on 4 vCPUs (AMD EPYC), summing to 51 s.", "BoltzTraP2, band interpolation and Boltzmann transport, 2 runs (4 atoms, 5 bands): 10 s (205 irreducible k-points) and 13 s (546 irreducible k-points) on 4 vCPUs (AMD EPYC).", "Together these used 4.9 vCPU-minutes."]}}